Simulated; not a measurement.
{"formula": "Rb2TlPbF6", "space_group": "C2", "property": "magnetic ground state among collinear orders", "method": {"name": "r²SCAN", "program": "dft", "known_error": "On insulators without a U in our tests, it told rightly whether a magnet has a net moment or is an antiferromagnet in 124 of 135, missed measured ordered moments by 0.4 μB on average, and gave an order to 9 of 22 that really have none. Its competing phases and elements may have used any of our builds. Put on one zero, their energies agreed within 0.13 meV per atom in nine of ten, but about one magnetic run in fifty ended in another state."}, "notes": ["The moments are spins alone, and a site's is that within a sphere whose radius is about 0.4 of its atom's shortest bond.", "A label such as F1 counts that element's sites, in the structure's order.", "The values with spin–orbit coupling rest on a further run, with no atom moved and the spins started along c. All the others leave it out."], "caution": "Some of these results are doubtful; see the notes after them.", "structure": {"cell": {"a": 11.354, "b": 6.592, "c": 6.683, "beta": 125.61}, "sites": [["Rb", "4c", 0.2486, 0, 0.2353], ["Tl", "2a", 0, 0.5122, 0], ["Pb", "2b", 0, 0.0118, 0.5], ["F", "4c", 0.0532, 0.257, 0.8068], ["F", "4c", 0.0555, 0.7573, 0.8029], ["F", "4c", 0.2508, 0.0514, 0.6554]], "relaxed_in": "r²SCAN", "starting_structure": "a calculated one from the Alexandria database"}, "values": {"magnetic_order": "antiferromagnetic", "kind_of_order_is_decided_in_this_method": true, "net_moment_μB_per_formula_unit": 0.0, "site_moments_μB": {"Tl": [0.18, -0.18], "F1": [0.06, -0.06], "F2": [0.06, -0.06], "F3": [0.06, -0.06]}, "with_spin_orbit": {"sizes_of_spin_moments_μB": {"Tl": 0.18}}, "without_it_on_the_same_k_points": {"sizes_of_spin_moments_μB": {"Tl": 0.18}}, "list_of_orders": [{"order": "the ground state's order (spins opposed in 2/5 of the Tl–Tl pairs at 6.59 Å)", "energy_meV_per_magnetic_atom": -24}, {"order": "spins opposed in 3/5 of the Tl–Tl pairs at 6.59 Å", "energy_meV_per_magnetic_atom": -19.5}, {"order": "parallel spins (0.1 μB on Tl)", "energy_meV_per_magnetic_atom": -2.4}, {"order": "no moments", "energy_meV_per_magnetic_atom": 0}]}, "ground_state": {"method": "r²SCAN", "program": "dft", "energy_above_hull_meV_per_atom": 95}, "notes_on_the_results": {"notes": ["By their coarse meshes of k-points, the list's energies can be several meV off.", "Spins are parallel out to 6.56 Å, and opposed in 2/3 of the Tl–Tl pairs at 6.60 Å and in all at 6.68 Å. The spins form alternating (001) layers, 5.4 Å apart.", "This is the lowest state found from eight collinear starts. The list's distances and energies, per Tl, are from rougher runs with fewer k-points, on the structure relaxed from parallel spins. With the two compared states relaxed and with the full k-points, this state lies 26 meV per Tl below the state without moments.", "In r²SCAN, a gap as narrow as this crystal's is often half the real one, or less."]}}